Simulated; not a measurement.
{"material": "amorphous Sb₅₅In₁₃Se₃₂", "nominal_atomic_percent": {"In": 13.0, "Sb": 55.0, "Se": 32.0}, "how_its_cells_were_made": "A learned potential (a NEP) cooled 6 melts of about 100 atoms (starting temperature 1200 K) at 2.1 K/ps, under 0.3 GPa, and another, PET-MAD, annealed them. VASP, in r²SCAN+rVV10 without spin, then relaxed each glass's atoms and volume at 0 K. The melts were cooled under a load, which was chosen to bring six trial glasses near their measured densities. So fast a quench leaves more disorder than a real glass has, and the composition may really crystallise or unmix.", "remarks": ["Some of these results are doubtful; see the notes after them."], "cell": "Number 2 of 5. One cell's values scatter about the glass's.", "atoms_in_the_cell": {"In": 13, "Sb": 55, "Se": 32}, "structure": {"method": "A learned potential's quench, last relaxed in r²SCAN+rVV10 by our DFT code.", "cubic_cell_side_angstrom": 14.449, "positions_angstrom": {"In": [[0.9, 2.63, 8.47], [4.02, 4.7, 8.89], [2.19, 7.06, 13.65], [12.65, 0.43, 1.09], [6.41, 4.91, 1.31], [2.52, 14.05, 13.44], [9.5, 2.37, 11.77], [7.53, 6.34, 9.07], [3.21, 6.44, 2.94], [14.19, 8.79, 4.79], [13.08, 10.61, 12.82], [1.32, 5.49, 5.56], [4.53, 8.46, 8.28]], "Sb": [[1.97, 9.42, 11.78], [5.13, 2.27, 2.04], [9.46, 10.19, 12.32], [3.46, 12.11, 5.79], [11.49, 4.42, 12.71], [4.2, 13.04, 1.19], [14.2, 0.39, 13.13], [9.61, 10.0, 8.73], [1.06, 3.52, 2.06], [6.45, 0.8, 14.39], [9.91, 3.24, 1.0], [12.0, 10.93, 7.34], [7.09, 11.88, 3.12], [8.61, 12.75, 9.16], [3.1, 2.88, 0.07], [5.09, 10.22, 4.35], [1.38, 14.38, 7.46], [10.85, 1.37, 4.52], [10.38, 9.51, 2.2], [3.91, 0.06, 8.93], [7.31, 11.54, 13.63], [5.57, 7.63, 11.98], [2.36, 10.15, 7.62], [11.73, 0.93, 8.38], [12.29, 5.06, 6.45], [9.39, 13.91, 6.4], [6.22, 12.37, 11.06], [6.79, 0.12, 5.42], [7.43, 2.1, 8.98], [9.83, 3.81, 5.66], [10.02, 3.25, 8.53], [9.36, 11.46, 4.93], [12.19, 7.84, 10.67], [3.08, 10.6, 2.27], [8.39, 7.42, 5.38], [0.66, 13.43, 10.12], [10.83, 13.85, 10.62], [4.8, 10.27, 13.03], [5.67, 12.84, 7.43], [7.62, 9.97, 6.62], [8.68, 7.64, 13.39], [14.19, 11.76, 2.49], [8.4, 1.79, 2.99], [13.98, 3.22, 13.75], [0.83, 4.87, 11.8], [8.74, 13.96, 1.27], [12.82, 4.99, 10.2], [4.92, 0.44, 11.73], [0.93, 0.52, 3.02], [12.78, 11.73, 10.09], [13.72, 0.39, 5.37], [2.97, 11.73, 9.92], [10.84, 7.01, 0.7], [3.68, 0.11, 3.63], [6.44, 2.88, 6.32]], "Se": [[13.02, 8.59, 7.18], [6.44, 4.22, 10.24], [9.63, 6.79, 7.63], [10.68, 8.15, 4.49], [2.49, 3.15, 10.71], [13.96, 2.97, 6.12], [3.52, 7.06, 10.41], [13.38, 1.95, 10.12], [4.17, 8.81, 0.71], [4.26, 5.13, 13.88], [1.07, 6.3, 1.45], [5.52, 6.3, 7.15], [8.98, 5.52, 2.17], [12.22, 2.68, 2.51], [9.56, 6.36, 11.28], [4.04, 2.52, 7.25], [0.15, 11.52, 5.02], [11.86, 12.97, 2.69], [6.74, 8.81, 9.94], [10.39, 0.64, 13.99], [1.05, 11.25, 13.51], [2.93, 4.04, 4.11], [7.5, 3.18, 13.72], [13.5, 6.03, 4.34], [5.72, 6.7, 3.04], [0.24, 8.83, 9.97], [2.3, 7.96, 4.97], [7.71, 9.56, 1.98], [10.96, 11.33, 14.12], [13.45, 9.23, 2.29], [12.93, 7.99, 13.18], [1.41, 5.36, 8.11]]}}, "density": {"method": "The volume that VASP's r²SCAN+rVV10 gave after the learned potential's quench.", "known_error": "It was about 4% under the measured density in 32 chalcogenide glasses and films.", "g_per_cm3": 5.9}, "thermal_conductivity": {"method": "Calculated by the harmonic theory of Allen and Feldman, in r²SCAN+rVV10 without spin, by our plane-wave PAW DFT code. That relaxed the cell's atoms again at its volume, to 0.003 eV/Å, and found its force constants by perturbation theory, at 300 eV and Γ. They were interpolated to 4×4×4 wavevectors. The long-ranged forces of the Born charges are left out in this cell, where the filled and empty levels at that k-point, which may be a defect's, lie within 0.5 eV, and the levels there are smeared by 0.05 eV. A mode's diffusivity sums its couplings to the others by the heat flux, and we gave that sum's delta function a Gaussian's standard deviation of 0.33 meV, which is four spacings of the lower half of the modes. The modes have Bose–Einstein statistics, and the structure is frozen at every temperature. Anharmonicity, the long free paths of sound waves, any electrons' heat and a film's interfaces are left out.", "known_error": "It usually reads low, and it failed its check on changes. For about 35 chalcogenide glasses and films at room temperature, it gave a median of about 0.75 of the measured value, and 0.6 to 1.15 for eight in ten. Most bulk selenides read about 0.7, as did Ge₂Sb₂Te₅, the best-measured film, while one laboratory's films and two Te-rich glasses mostly read high. It followed the changes among bulk Ge–Ga–Se glasses, but among like tellurides it did worse than assuming none. Other temperatures are unchecked, and many such glasses soften or crystallise below 600 K.", "at_300_k_w_per_m_k": 0.184, "along_x_y_and_z_at_300_k_w_per_m_k": [0.207, 0.169, 0.175], "by_temperature_w_per_m_k": {"100 K": 0.169, "150 K": 0.178, "200 K": 0.181, "250 K": 0.183, "300 K": 0.184, "400 K": 0.185, "500 K": 0.185, "600 K": 0.185}}, "notes_on_the_results": {"remarks": ["5 of the 6 melts showed Bragg peaks at first, and ended amorphous only when cooled again, faster.", "1 of the 6 melts ended with crystallites or stacked layers, and is left out."]}, "run_times": ["r²SCAN+rVV10 relaxation, perturbation theory and Allen–Feldman sums in our DFT code (100 atoms): 901 s on 16 vCPUs (AMD EPYC)."]}